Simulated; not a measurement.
{"material": "Y₅Sn₃ on CdZnTe₂(001)", "family": "metallic compounds on III–V and II–VI semiconductors", "design": {"semiconductor": "CdZnTe2", "face": "(001)", "contact": "Y5Sn3"}, "name": "Y₅Sn₃ on CdZnTe₂(001)", "semiconductor": "CdZnTe2", "semiconductor_face": "(001)", "contact": "Y5Sn3", "contact_structure": "relaxed from COD 1527516", "contact_space_group": "P6_3/mcm", "spin": "none, so any magnetic order is left out", "terminating_element": null, "segregated_element": null, "method": "Periodic cells of alternating semiconductor and contact, each with two interfaces and its own orientation of the contact, which takes the strain. The learned potential PET-MAD chose each cell's endings and arrangement. Our DFT code then relaxed all but the semiconductor's middle in r²SCAN (PAW, 480 eV). A barrier joins r²SCAN's Fermi level to the bulk's HSE06 band edges through the electrostatic potential in that middle, with spin–orbit coupling in the valence edge. It and the interface energy are means of the cell's two interfaces. The interface energy is against the bulk semiconductor and the strained contact, whose strain energy is the learned potential's, at the chemical potentials given, which are in the middle of any range that is left free, and against the pure element for any added atoms. That with no reservoir has each cell at the potentials that favour it least, of those that the two crystals allow with the difference between the two mixed elements held as given. A relaxation has settled once its forces are under 0.12 eV/Å and the next step promises under 0.03 eV, or once they are under 0.35 eV/Å and two steps have gained under 0.03 eV.", "check_against_measurements": {"summary": "This method failed its comparison with measurements on such contacts. Against 47 published barriers of cleanly laid contacts on III–V crystals, nearly all pure metals and two on an antimony-covered face, it was 0.30 eV off (root mean square), and 0.19 eV too low on average. The difference between two contacts on one crystal was 0.22 eV off, which is worse than the 0.17 eV of predicting none, though the difference between two semiconductors under one metal did beat that. These compounds, the ordered alloys and interface energies are unchecked. So these values are this method's, and aren't known to be a real contact's.", "properties": {}}, "notes": ["every interface is clean and at 0 K; the search lets the outer 3 to 4 Å of each crystal mix, which for a reactive metal can take up most or all of the contact, as that may be only 11 Å thick", "the search is short and can miss the lowest arrangement, and the barriers have no image lowering or band bending", "the k-mesh is shifted to leave out the zone's centre, so states at a band's very edge aren't sampled; a negative barrier means that the Fermi level lies in the band, and its size is rough", "VASP supplied the band edges' small steps from the k-mesh to the true extrema, and the spin–orbit shift", "the two mixed elements' chemical potentials differ as the energies of formation of CdTe and ZnTe do, or as nearly as the contact allows", "CdZnTe₂ is an ordered crystal, which stands for the alloy with equal parts", "a parent compound's calculated gap is 0.2 to 0.4 eV too narrow, so this crystal's is probably narrower than the real alloy's", "the comparison with measurements above has no II–VI crystal; in a separate one, electron barriers on ZnS, ZnTe and CdTe were nearly 0.4 eV too low"], "caution": "Some of these results are doubtful; see the notes after them.", "electron_barrier_eV": 0.53, "hole_barrier_eV": 0.95, "hse06_band_gap_eV": 1.48, "interface_energy_J_per_m2": -0.68, "interface_energy_with_no_reservoir_J_per_m2": 0.18, "values_are": "means over the cells", "cells_without_a_result": 0, "barrier_standard_error_eV": 0.17, "barrier_standard_error_is": "from the difference between a cell's two interfaces", "chemical_potentials_against_the_elements_eV": {"Cd": -0.56, "Zn": -0.56, "Te": -0.56, "Y": -0.75, "Sn": -1.25}, "cells": [{"contact_face": "(10-10)", "contact_strains_percent": [1.7, -0.3], "area_angstrom2": 119.8, "formula": "Cd24Sn24Te55Y53Zn24", "electron_barrier_eV": 0.54, "hole_barrier_eV": 0.94, "interface_energy_J_per_m2": -0.62, "rough_electron_barriers_at_the_semiconductors_upper_and_lower_faces_from_the_field_in_its_middle_eV": [0.2, 0.88], "depth_of_the_deepest_atom_whose_bonding_differs_from_the_bulks_angstrom": 3.6, "k_mesh": [4, 2, 1], "largest_force_eV_per_angstrom": 0.105, "relaxation_settled": true, "thickest_mixed_layer_angstrom": 2.8, "contact_atoms": 77, "contact_atoms_over_3.6_angstrom_from_the_semiconductors": 52, "structure_from_the_learned_potential": {"lattice_angstrom": [[8.936, 0.0, 0.0], [0.0, 13.403, 0.0], [3.27, 6.462, 46.066]], "species": ["Y", "Y", "Y", "Y", "Sn", "Sn", "Sn", "Sn", "Y", "Y", "Y", "Y", "Y", "Y", "Y", "Y", "Te", "Te", "Te", "Te", "Te", "Te", "Te", "Cd", "Cd", "Y", "Cd", "Cd", "Cd", "Cd", "Te", "Te", "Te", "Te", "Te", "Te", "Zn", "Zn", "Zn", "Zn", "Zn", "Zn", "Te", "Te", "Te", "Te", "Te", "Te", "Cd", "Cd", "Cd", "Cd", "Cd", "Cd", "Te", "Te", "Te", "Te", "Te", "Te", "Zn", "Zn", "Zn", "Zn", "Zn", "Zn", "Te", "Te", "Te", "Te", "Te", "Te", "Cd", "Cd", "Cd", "Cd", "Cd", "Cd", "Te", "Te", "Te", "Te", "Te", "Te", "Zn", "Zn", "Zn", "Zn", "Zn", "Zn", "Te", "Te", "Te", "Te", "Te", "Te", "Cd", "Cd", "Cd", "Cd", "Cd", "Cd", "Te", "Te", "Te", "Te", "Te", "Te", "Zn", "Zn", "Zn", "Zn", "Zn", "Y", "Te", "Te", "Te", "Y", "Y", "Y", "Te", "Te", "Te", "Zn", "Y", "Y", "Y", "Y", "Y", "Y", "Y", "Y", "Sn", "Sn", "Sn", "Sn", "Sn", "Sn", "Sn", "Sn", "Y", "Y", "Y", "Y", "Y", "Y", "Y", "Y", "Sn", "Sn", "Sn", "Sn", "Y", "Y", "Y", "Y", "Y", "Y", "Y", "Y", "Y", "Y", "Y", "Y", "Sn", "Sn", "Sn", "Sn", "Sn", "Sn", "Sn", "Sn", "Y", "Y", "Y", "Y", "Y", "Y", "Y", "Y"], "cartesian_positions_angstrom": [[4.709, 6.608, -17.263], [0.365, 9.992, -17.239], [0.372, 3.268, -17.233], [4.598, 13.306, -17.188], [6.041, 3.357, -17.188], [7.928, 6.553, -17.191], [6.031, 9.974, -17.176], [7.911, 13.314, -17.158], [1.525, 6.568, -15.468], [3.56, 9.965, -15.327], [3.65, 3.277, -15.228], [1.293, 13.293, -15.08], [6.883, 1.641, -14.731], [7.072, 8.28, -14.68], [6.898, 11.681, -14.632], [7.022, 4.886, -14.487], [4.372, 6.456, -14.271], [0.743, 3.013, -14.254], [0.721, 10.215, -14.232], [4.187, 0.195, -14.165], [8.894, 6.664, -12.928], [5.31, 9.852, -12.817], [8.218, 0.079, -12.529], [5.173, 3.141, -12.323], [2.727, 4.817, -12.241], [1.974, 1.863, -11.482], [7.516, 4.294, -11.206], [2.44, 12.297, -10.908], [6.797, 11.434, -10.805], [2.102, 6.225, -9.918], [4.331, 2.222, -9.547], [8.86, 2.319, -9.349], [4.716, 6.708, -9.436], [0.174, 11.085, -9.316], [4.502, 11.185, -9.21], [8.511, 6.639, -9.162], [-0.014, -0.052, -7.868], [8.941, 4.44, -7.732], [8.922, 8.921, -7.784], [4.489, 13.461, -7.863], [4.492, 4.466, -7.95], [4.481, 8.84, -7.852], [6.702, 0.0, -6.376], [6.702, 4.468, -6.376], [6.702, 8.936, -6.376], [2.234, 13.403, -6.376], [2.234, 4.468, -6.376], [2.234, 8.936, -6.376], [6.702, 11.169, -4.653], [6.702, 2.234, -4.653], [6.702, 6.702, -4.653], [2.234, 11.169, -4.653], [2.234, 2.234, -4.653], [2.234, 6.702, -4.653], [0.0, 11.169, -2.929], [8.936, 2.234, -2.929], [0.0, 6.702, -2.929], [4.468, 11.169, -2.929], [4.468, 2.234, -2.929], [4.468, 6.702, -2.929], [0.0, 0.0, -1.464], [8.936, 4.468, -1.464], [8.936, 8.936, -1.464], [4.468, 13.403, -1.464], [4.468, 4.468, -1.464], [4.468, 8.936, -1.464], [6.702, 0.0, 0.0], [6.702, 4.468, 0.0], [6.702, 8.936, 0.0], [2.234, 13.403, 0.0], [2.234, 4.468, 0.0], [2.234, 8.936, 0.0], [6.702, 11.169, 1.724], [6.702, 2.234, 1.724], [6.702, 6.702, 1.724], [2.234, 11.169, 1.724], [2.234, 2.234, 1.724], [2.234, 6.702, 1.724], [0.0, 11.169, 3.447], [8.936, 2.234, 3.447], [0.0, 6.702, 3.447], [4.468, 11.169, 3.447], [4.468, 2.234, 3.447], [4.468, 6.702, 3.447], [0.0, 0.0, 4.912], [8.936, 4.468, 4.912], [8.936, 8.936, 4.912], [4.468, 13.403, 4.912], [4.468, 4.468, 4.912], [4.468, 8.936, 4.912], [6.702, 0.0, 6.376], [6.702, 4.468, 6.376], [6.702, 8.936, 6.376], [2.234, 13.403, 6.376], [2.234, 4.468, 6.376], [2.234, 8.936, 6.376], [6.855, 11.187, 8.135], [6.684, 2.228, 8.125], [6.948, 6.702, 8.074], [2.291, 11.212, 8.11], [2.241, 2.21, 8.06], [2.126, 6.697, 8.031], [4.505, 6.588, 9.488], [8.958, 2.296, 9.816], [4.407, 1.96, 9.843], [4.545, 11.153, 9.851], [0.105, 11.27, 9.962], [8.975, 6.701, 10.143], [3.75, 8.723, 10.739], [3.84, 4.48, 10.844], [1.326, 9.051, 11.005], [1.427, 4.315, 11.022], [3.681, 13.037, 11.588], [0.155, 0.223, 12.011], [5.772, 8.443, 12.821], [5.806, 4.589, 12.833], [6.223, 0.5, 12.996], [3.601, 2.445, 12.986], [8.124, 6.54, 13.206], [3.26, 9.925, 13.362], [0.528, 3.132, 13.533], [0.252, 9.752, 13.641], [2.226, 6.597, 13.648], [2.42, 12.988, 13.684], [4.731, 6.4, 15.16], [6.899, 2.839, 15.138], [6.822, 9.745, 15.38], [4.666, 13.028, 15.402], [1.375, 1.309, 15.936], [1.272, 11.474, 15.997], [1.364, 4.724, 16.031], [1.294, 8.097, 16.136], [4.052, 3.015, 16.287], [7.572, 6.41, 16.336], [3.979, 9.756, 16.442], [7.568, 13.085, 16.538], [8.474, 9.763, 18.127], [8.501, 3.001, 18.03], [3.111, 6.373, 18.075], [3.062, 13.086, 18.138], [5.794, 11.419, 18.586], [5.801, 4.693, 18.449], [5.786, 8.048, 18.539], [5.794, 1.358, 18.531], [2.381, 9.767, 19.302], [2.407, 3.008, 19.223], [0.25, 6.366, 19.273], [0.239, 13.094, 19.328], [6.724, 6.364, 21.108], [6.713, 13.099, 21.154], [4.841, 9.72, 21.143], [4.844, 3.056, 21.108], [3.472, 6.373, 21.134], [3.465, 13.094, 21.156], [8.097, 9.717, 21.164], [8.105, 3.035, 21.106], [0.236, 6.375, 22.994], [0.239, 13.09, 22.997], [2.383, 9.723, 23.003], [2.388, 3.039, 22.974], [5.786, 8.046, 23.707], [5.778, 1.37, 23.7], [5.783, 11.406, 23.713], [5.784, 4.712, 23.711], [3.078, 6.39, 24.197], [3.083, 13.095, 24.191], [8.48, 9.712, 24.21], [8.489, 3.033, 24.18], [4.029, 9.725, 25.81], [4.021, 3.038, 25.802], [7.536, 6.381, 25.836], [7.543, 13.094, 25.792], [1.311, 11.409, 26.248], [1.315, 4.71, 26.288], [1.314, 8.058, 26.337], [1.319, 1.358, 26.293], [6.85, 9.749, 27.044], [6.852, 3.014, 27.016], [4.702, 6.381, 27.056], [4.708, 13.081, 26.989]]}, "structure_relaxed_in_r2scan": {"lattice_angstrom": [[8.936, 0.0, 0.0], [0.0, 13.403, 0.0], [3.284, 6.461, 46.102]], "species": ["Y", "Y", "Y", "Y", "Sn", "Sn", "Sn", "Sn", "Y", "Y", "Y", "Y", "Y", "Y", "Y", "Y", "Te", "Te", "Te", "Te", "Te", "Te", "Te", "Cd", "Cd", "Y", "Cd", "Cd", "Cd", "Cd", "Te", "Te", "Te", "Te", "Te", "Te", "Zn", "Zn", "Zn", "Zn", "Zn", "Zn", "Te", "Te", "Te", "Te", "Te", "Te", "Cd", "Cd", "Cd", "Cd", "Cd", "Cd", "Te", "Te", "Te", "Te", "Te", "Te", "Zn", "Zn", "Zn", "Zn", "Zn", "Zn", "Te", "Te", "Te", "Te", "Te", "Te", "Cd", "Cd", "Cd", "Cd", "Cd", "Cd", "Te", "Te", "Te", "Te", "Te", "Te", "Zn", "Zn", "Zn", "Zn", "Zn", "Zn", "Te", "Te", "Te", "Te", "Te", "Te", "Cd", "Cd", "Cd", "Cd", "Cd", "Cd", "Te", "Te", "Te", "Te", "Te", "Te", "Zn", "Zn", "Zn", "Zn", "Zn", "Y", "Te", "Te", "Te", "Y", "Y", "Y", "Te", "Te", "Te", "Zn", "Y", "Y", "Y", "Y", "Y", "Y", "Y", "Y", "Sn", "Sn", "Sn", "Sn", "Sn", "Sn", "Sn", "Sn", "Y", "Y", "Y", "Y", "Y", "Y", "Y", "Y", "Sn", "Sn", "Sn", "Sn", "Y", "Y", "Y", "Y", "Y", "Y", "Y", "Y", "Y", "Y", "Y", "Y", "Sn", "Sn", "Sn", "Sn", "Sn", "Sn", "Sn", "Sn", "Y", "Y", "Y", "Y", "Y", "Y", "Y", "Y"], "cartesian_positions_angstrom": [[4.688, 6.61, -17.286], [0.337, 10.021, -17.276], [0.351, 3.283, -17.264], [4.613, 13.271, -17.244], [6.03, 3.394, -17.22], [7.909, 6.53, -17.215], [6.009, 9.981, -17.215], [7.926, 13.274, -17.223], [1.461, 6.567, -15.413], [3.605, 10.008, -15.274], [3.663, 3.194, -15.21], [1.298, 13.313, -15.113], [6.892, 1.607, -14.821], [7.051, 8.286, -14.708], [6.921, 11.672, -14.633], [6.968, 4.883, -14.446], [4.311, 6.508, -14.274], [0.724, 3.092, -14.29], [0.736, 10.196, -14.273], [4.216, 0.113, -14.237], [8.829, 6.731, -12.914], [5.339, 9.861, -12.789], [8.207, 0.111, -12.57], [5.211, 3.093, -12.373], [2.818, 4.766, -12.239], [1.957, 1.897, -11.481], [7.41, 4.376, -11.154], [2.484, 12.343, -10.943], [6.825, 11.433, -10.774], [2.115, 6.176, -10.0], [4.338, 2.223, -9.54], [8.846, 2.317, -9.337], [4.731, 6.716, -9.414], [0.221, 11.094, -9.326], [4.503, 11.184, -9.214], [8.531, 6.648, -9.173], [-0.009, -0.038, -7.882], [8.942, 4.45, -7.752], [8.924, 8.926, -7.802], [4.479, 13.466, -7.874], [4.486, 4.477, -7.957], [4.478, 8.836, -7.852], [6.702, 0.0, -6.376], [6.702, 4.468, -6.376], [6.702, 8.936, -6.376], [2.234, 13.403, -6.376], [2.234, 4.468, -6.376], [2.234, 8.936, -6.376], [6.702, 11.169, -4.653], [6.702, 2.234, -4.653], [6.702, 6.702, -4.653], [2.234, 11.169, -4.653], [2.234, 2.234, -4.653], [2.234, 6.702, -4.653], [0.0, 11.169, -2.929], [8.936, 2.234, -2.929], [0.0, 6.702, -2.929], [4.468, 11.169, -2.929], [4.468, 2.234, -2.929], [4.468, 6.702, -2.929], [0.0, 0.0, -1.464], [8.936, 4.468, -1.464], [8.936, 8.936, -1.464], [4.468, 13.403, -1.464], [4.468, 4.468, -1.464], [4.468, 8.936, -1.464], [6.702, 0.0, 0.0], [6.702, 4.468, 0.0], [6.702, 8.936, 0.0], [2.234, 13.403, 0.0], [2.234, 4.468, 0.0], [2.234, 8.936, 0.0], [6.702, 11.169, 1.724], [6.702, 2.234, 1.724], [6.702, 6.702, 1.724], [2.234, 11.169, 1.724], [2.234, 2.234, 1.724], [2.234, 6.702, 1.724], [0.0, 11.169, 3.447], [8.936, 2.234, 3.447], [0.0, 6.702, 3.447], [4.468, 11.169, 3.447], [4.468, 2.234, 3.447], [4.468, 6.702, 3.447], [0.0, 0.0, 4.912], [8.936, 4.468, 4.912], [8.936, 8.936, 4.912], [4.468, 13.403, 4.912], [4.468, 4.468, 4.912], [4.468, 8.936, 4.912], [6.702, 0.0, 6.376], [6.702, 4.468, 6.376], [6.702, 8.936, 6.376], [2.234, 13.403, 6.376], [2.234, 4.468, 6.376], [2.234, 8.936, 6.376], [6.837, 11.182, 8.143], [6.699, 2.23, 8.146], [6.948, 6.704, 8.085], [2.288, 11.214, 8.124], [2.218, 2.208, 8.082], [2.13, 6.697, 8.035], [4.502, 6.602, 9.49], [8.964, 2.221, 9.865], [4.4, 1.99, 9.823], [4.53, 11.17, 9.86], [0.102, 11.234, 9.955], [9.005, 6.67, 10.125], [3.75, 8.727, 10.757], [3.824, 4.489, 10.845], [1.313, 9.023, 11.018], [1.414, 4.263, 11.012], [3.612, 13.044, 11.596], [0.074, 0.111, 12.164], [5.764, 8.492, 12.81], [5.805, 4.612, 12.811], [6.136, 0.557, 12.922], [3.581, 2.45, 13.037], [8.098, 6.575, 13.225], [3.25, 10.003, 13.357], [0.517, 3.114, 13.537], [0.238, 9.74, 13.595], [2.215, 6.572, 13.638], [2.398, 13.043, 13.718], [4.754, 6.438, 15.147], [6.882, 2.851, 15.144], [6.837, 9.746, 15.397], [4.701, 13.063, 15.39], [1.377, 1.314, 15.938], [1.291, 11.482, 15.943], [1.369, 4.734, 16.043], [1.301, 8.121, 16.13], [4.07, 3.007, 16.297], [7.566, 6.405, 16.355], [4.001, 9.759, 16.434], [7.576, 13.08, 16.45], [8.492, 9.78, 18.127], [8.504, 3.025, 18.028], [3.117, 6.39, 18.068], [3.077, 13.081, 18.123], [5.794, 11.413, 18.579], [5.796, 4.702, 18.453], [5.783, 8.061, 18.532], [5.81, 1.358, 18.523], [2.396, 9.763, 19.292], [2.419, 3.012, 19.21], [0.25, 6.377, 19.244], [0.243, 13.086, 19.295], [6.734, 6.359, 21.1], [6.719, 13.093, 21.141], [4.852, 9.73, 21.136], [4.858, 3.056, 21.097], [3.47, 6.375, 21.123], [3.459, 13.09, 21.147], [8.118, 9.727, 21.154], [8.125, 3.049, 21.1], [0.242, 6.387, 22.985], [0.243, 13.094, 22.995], [2.392, 9.715, 23.001], [2.395, 3.039, 22.967], [5.796, 8.047, 23.678], [5.784, 1.369, 23.68], [5.787, 11.403, 23.707], [5.784, 4.714, 23.694], [3.078, 6.407, 24.185], [3.085, 13.097, 24.184], [8.489, 9.707, 24.197], [8.493, 3.029, 24.168], [4.04, 9.712, 25.824], [4.032, 3.026, 25.817], [7.54, 6.383, 25.831], [7.53, 13.1, 25.814], [1.309, 11.407, 26.24], [1.326, 4.71, 26.251], [1.308, 8.06, 26.354], [1.316, 1.358, 26.287], [6.866, 9.737, 27.023], [6.86, 3.024, 26.996], [4.716, 6.405, 27.014], [4.7, 13.091, 26.985]]}}, {"contact_face": "(10-10)", "contact_strains_percent": [5.8, -4.2], "area_angstrom2": 119.8, "formula": "Cd24Sn16Te56Y36Zn23", "electron_barrier_eV": 0.52, "hole_barrier_eV": 0.96, "interface_energy_J_per_m2": -0.75, "depth_of_the_deepest_atom_whose_bonding_differs_from_the_bulks_angstrom": 3.6, "k_mesh": [4, 2, 1], "largest_force_eV_per_angstrom": 0.1, "relaxation_settled": true, "thickest_mixed_layer_angstrom": 4.7, "contact_atoms": 52, "contact_atoms_over_3.6_angstrom_from_the_semiconductors": 20, "structure_from_the_learned_potential": {"lattice_angstrom": [[4.468, 4.468, 0.0], [-13.403, 13.403, 0.0], [4.405, -1.825, 38.898]], "species": ["Sn", "Sn", "Sn", "Sn", "Y", "Y", "Y", "Y", "Te", "Te", "Cd", "Te", "Cd", "Y", "Y", "Te", "Y", "Te", "Y", "Te", "Cd", "Y", "Te", "Cd", "Cd", "Cd", "Te", "Te", "Te", "Te", "Te", "Te", "Zn", "Zn", "Zn", "Zn", "Zn", "Zn", "Te", "Te", "Te", "Te", "Te", "Te", "Cd", "Cd", "Cd", "Cd", "Cd", "Cd", "Te", "Te", "Te", "Te", "Te", "Te", "Zn", "Zn", "Zn", "Zn", "Zn", "Zn", "Te", "Te", "Te", "Te", "Te", "Te", "Cd", "Cd", "Cd", "Cd", "Cd", "Cd", "Te", "Te", "Te", "Te", "Te", "Te", "Zn", "Zn", "Zn", "Zn", "Zn", "Zn", "Te", "Te", "Te", "Te", "Te", "Te", "Cd", "Cd", "Cd", "Cd", "Cd", "Cd", "Te", "Te", "Te", "Te", "Te", "Zn", "Zn", "Te", "Y", "Zn", "Zn", "Y", "Te", "Te", "Y", "Te", "Te", "Y", "Y", "Y", "Zn", "Y", "Te", "Te", "Te", "Y", "Y", "Y", "Sn", "Sn", "Sn", "Y", "Sn", "Y", "Y", "Y", "Y", "Y", "Y", "Y", "Y", "Sn", "Sn", "Sn", "Sn", "Sn", "Sn", "Sn", "Sn", "Y", "Y", "Y", "Y", "Y", "Y", "Y", "Y"], "cartesian_positions_angstrom": [[-9.594, 12.41, -15.641], [-8.949, 16.076, -15.598], [-3.022, 5.76, -15.389], [-2.21, 9.566, -15.363], [-5.211, 8.072, -15.336], [0.142, 7.162, -15.327], [-6.727, 13.97, -15.338], [-11.872, 14.551, -15.338], [-1.423, 1.935, -14.872], [0.741, 4.159, -14.842], [-8.22, 8.863, -14.709], [-5.972, 11.07, -14.639], [-2.172, 7.55, -13.23], [-8.874, 11.61, -12.784], [-4.668, 5.57, -12.466], [-6.442, 8.121, -12.408], [-9.103, 16.046, -12.439], [-11.291, 13.785, -12.33], [-4.01, 10.248, -12.408], [-6.805, 13.92, -12.268], [0.718, 7.014, -12.123], [-0.01, 2.567, -12.108], [2.321, 4.662, -11.463], [-2.046, 4.734, -10.758], [-2.366, 8.227, -10.503], [-6.673, 15.526, -9.737], [-4.545, 6.542, -9.438], [-8.493, 11.188, -9.485], [-4.53, 11.033, -9.521], [-0.126, 6.773, -9.273], [-9.282, 15.678, -9.24], [-0.029, 2.367, -9.177], [-4.392, 13.246, -7.965], [-8.92, 13.366, -7.85], [0.016, 8.964, -7.764], [-4.485, 8.937, -7.902], [-0.042, 0.104, -7.824], [0.017, 4.547, -7.77], [-6.702, 13.403, -6.376], [-11.169, 13.403, -6.376], [-2.234, 8.936, -6.376], [-6.702, 8.936, -6.376], [2.234, 4.468, -6.376], [-2.234, 4.468, -6.376], [-6.702, 11.169, -4.653], [-11.169, 11.169, -4.653], [-2.234, 6.702, -4.653], [-6.702, 6.702, -4.653], [-11.169, 15.637, -4.653], [2.234, 6.702, -4.653], [-4.468, 11.169, -2.929], [-8.936, 11.169, -2.929], [0.0, 6.702, -2.929], [-4.468, 6.702, -2.929], [-8.936, 15.637, -2.929], [0.0, 2.234, -2.929], [-4.468, 13.403, -1.464], [-8.936, 13.403, -1.464], [0.0, 8.936, -1.464], [-4.468, 8.936, -1.464], [0.0, 0.0, -1.464], [0.0, 4.468, -1.464], [-6.702, 13.403, 0.0], [-11.169, 13.403, 0.0], [-2.234, 8.936, 0.0], [-6.702, 8.936, 0.0], [2.234, 4.468, 0.0], [-2.234, 4.468, 0.0], [-6.702, 11.169, 1.724], [-11.169, 11.169, 1.724], [-2.234, 6.702, 1.724], [-6.702, 6.702, 1.724], [-11.169, 15.637, 1.724], [2.234, 6.702, 1.724], [-4.468, 11.169, 3.447], [-8.936, 11.169, 3.447], [0.0, 6.702, 3.447], [-4.468, 6.702, 3.447], [-8.936, 15.637, 3.447], [0.0, 2.234, 3.447], [-4.468, 13.403, 4.912], [-8.936, 13.403, 4.912], [0.0, 8.936, 4.912], [-4.468, 8.936, 4.912], [0.0, 0.0, 4.912], [0.0, 4.468, 4.912], [-6.702, 13.403, 6.376], [-11.169, 13.403, 6.376], [-2.234, 8.936, 6.376], [-6.702, 8.936, 6.376], [2.234, 4.468, 6.376], [-2.234, 4.468, 6.376], [-6.553, 11.121, 8.055], [-10.932, 11.139, 7.902], [-2.497, 6.705, 8.173], [-6.631, 6.69, 8.087], [-11.182, 15.711, 8.176], [1.977, 6.729, 8.228], [-4.377, 11.461, 9.768], [-8.853, 11.077, 9.737], [-0.358, 7.414, 9.947], [-4.633, 7.019, 10.016], [-8.54, 15.321, 9.877], [-0.076, 4.932, 10.168], [0.796, 2.811, 10.267], [3.509, 5.353, 10.389], [-11.243, 13.497, 10.514], [-7.742, 13.077, 11.048], [-5.32, 13.66, 11.698], [-3.321, 11.419, 12.501], [-2.763, 4.419, 12.559], [2.251, 2.534, 12.63], [-3.999, 7.136, 12.924], [-5.913, 9.516, 12.97], [-9.945, 12.076, 12.988], [-8.225, 15.388, 13.007], [-0.425, 6.326, 13.182], [-0.328, 1.099, 13.351], [-1.802, 9.189, 13.732], [-7.021, 12.162, 13.761], [-4.516, 12.646, 15.249], [-0.386, 3.572, 15.242], [1.808, 5.771, 15.23], [-3.308, 4.31, 15.63], [-4.331, 9.605, 15.698], [2.499, 2.718, 15.738], [-5.624, 6.511, 15.755], [-1.938, 7.323, 15.757], [-12.426, 13.088, 15.828], [-10.052, 10.98, 15.794], [-8.499, 13.98, 15.862], [-0.146, 5.513, 17.656], [-6.767, 12.196, 17.639], [-0.705, 1.567, 17.675], [-7.316, 8.249, 17.751], [-10.492, 13.578, 18.357], [-3.739, 6.881, 18.333], [-8.226, 15.799, 18.467], [-1.529, 9.139, 18.338], [-2.839, 3.739, 18.744], [-9.492, 10.422, 18.744], [1.981, 3.35, 18.779], [-4.67, 10.037, 18.705], [-12.902, 13.791, 20.54], [-6.13, 7.039, 20.529], [-1.322, 6.717, 20.529], [-8.056, 13.36, 20.494], [1.822, 5.796, 20.953], [-4.875, 12.443, 20.798], [-0.428, 3.562, 20.927], [-7.112, 10.226, 20.86], [-10.216, 15.552, 21.646], [-3.418, 8.789, 21.616], [-4.045, 4.972, 21.665], [-10.766, 11.596, 21.618]]}, "structure_relaxed_in_r2scan": {"lattice_angstrom": [[4.468, 4.468, 0.0], [-13.403, 13.403, 0.0], [4.4, -1.798, 38.856]], "species": ["Sn", "Sn", "Sn", "Sn", "Y", "Y", "Y", "Y", "Te", "Te", "Cd", "Te", "Cd", "Y", "Y", "Te", "Y", "Te", "Y", "Te", "Cd", "Y", "Te", "Cd", "Cd", "Cd", "Te", "Te", "Te", "Te", "Te", "Te", "Zn", "Zn", "Zn", "Zn", "Zn", "Zn", "Te", "Te", "Te", "Te", "Te", "Te", "Cd", "Cd", "Cd", "Cd", "Cd", "Cd", "Te", "Te", "Te", "Te", "Te", "Te", "Zn", "Zn", "Zn", "Zn", "Zn", "Zn", "Te", "Te", "Te", "Te", "Te", "Te", "Cd", "Cd", "Cd", "Cd", "Cd", "Cd", "Te", "Te", "Te", "Te", "Te", "Te", "Zn", "Zn", "Zn", "Zn", "Zn", "Zn", "Te", "Te", "Te", "Te", "Te", "Te", "Cd", "Cd", "Cd", "Cd", "Cd", "Cd", "Te", "Te", "Te", "Te", "Te", "Zn", "Zn", "Te", "Y", "Zn", "Zn", "Y", "Te", "Te", "Y", "Te", "Te", "Y", "Y", "Y", "Zn", "Y", "Te", "Te", "Te", "Y", "Y", "Y", "Sn", "Sn", "Sn", "Y", "Sn", "Y", "Y", "Y", "Y", "Y", "Y", "Y", "Y", "Sn", "Sn", "Sn", "Sn", "Sn", "Sn", "Sn", "Sn", "Y", "Y", "Y", "Y", "Y", "Y", "Y", "Y"], "cartesian_positions_angstrom": [[-9.599, 12.416, -15.615], [-8.961, 16.083, -15.562], [-2.986, 5.709, -15.407], [-2.186, 9.493, -15.33], [-5.227, 8.02, -15.348], [0.16, 7.138, -15.34], [-6.697, 13.981, -15.354], [-11.884, 14.595, -15.362], [-1.419, 1.912, -14.888], [0.723, 4.165, -14.844], [-8.213, 8.801, -14.689], [-5.966, 11.05, -14.674], [-2.247, 7.496, -13.189], [-8.794, 11.498, -12.831], [-4.696, 5.55, -12.579], [-6.496, 8.117, -12.366], [-9.108, 16.102, -12.43], [-11.284, 13.808, -12.351], [-4.02, 10.196, -12.44], [-6.842, 13.984, -12.29], [0.744, 7.068, -12.11], [-0.053, 2.603, -12.121], [2.296, 4.68, -11.436], [-2.058, 4.927, -10.8], [-2.333, 8.362, -10.431], [-6.672, 15.486, -9.709], [-4.517, 6.542, -9.459], [-8.486, 11.185, -9.483], [-4.548, 11.026, -9.507], [-0.107, 6.773, -9.254], [-9.294, 15.676, -9.241], [0.017, 2.346, -9.19], [-4.384, 13.243, -7.987], [-8.919, 13.361, -7.855], [0.016, 8.978, -7.774], [-4.484, 8.933, -7.913], [-0.047, 0.103, -7.836], [0.015, 4.529, -7.796], [-6.702, 13.403, -6.376], [-11.169, 13.403, -6.376], [-2.234, 8.936, -6.376], [-6.702, 8.936, -6.376], [2.234, 4.468, -6.376], [-2.234, 4.468, -6.376], [-6.702, 11.169, -4.653], [-11.169, 11.169, -4.653], [-2.234, 6.702, -4.653], [-6.702, 6.702, -4.653], [-11.169, 15.637, -4.653], [2.234, 6.702, -4.653], [-4.468, 11.169, -2.929], [-8.936, 11.169, -2.929], [0.0, 6.702, -2.929], [-4.468, 6.702, -2.929], [-8.936, 15.637, -2.929], [0.0, 2.234, -2.929], [-4.468, 13.403, -1.464], [-8.936, 13.403, -1.464], [0.0, 8.936, -1.464], [-4.468, 8.936, -1.464], [0.0, 0.0, -1.464], [0.0, 4.468, -1.464], [-6.702, 13.403, 0.0], [-11.169, 13.403, 0.0], [-2.234, 8.936, 0.0], [-6.702, 8.936, 0.0], [2.234, 4.468, 0.0], [-2.234, 4.468, 0.0], [-6.702, 11.169, 1.724], [-11.169, 11.169, 1.724], [-2.234, 6.702, 1.724], [-6.702, 6.702, 1.724], [-11.169, 15.637, 1.724], [2.234, 6.702, 1.724], [-4.468, 11.169, 3.447], [-8.936, 11.169, 3.447], [0.0, 6.702, 3.447], [-4.468, 6.702, 3.447], [-8.936, 15.637, 3.447], [0.0, 2.234, 3.447], [-4.468, 13.403, 4.912], [-8.936, 13.403, 4.912], [0.0, 8.936, 4.912], [-4.468, 8.936, 4.912], [0.0, 0.0, 4.912], [0.0, 4.468, 4.912], [-6.702, 13.403, 6.376], [-11.169, 13.403, 6.376], [-2.234, 8.936, 6.376], [-6.702, 8.936, 6.376], [2.234, 4.468, 6.376], [-2.234, 4.468, 6.376], [-6.591, 11.126, 8.054], [-10.912, 11.14, 7.922], [-2.482, 6.699, 8.186], [-6.632, 6.689, 8.115], [-11.174, 15.729, 8.214], [1.968, 6.736, 8.243], [-4.402, 11.402, 9.729], [-8.831, 11.061, 9.768], [-0.337, 7.452, 9.921], [-4.598, 7.086, 9.998], [-8.561, 15.33, 9.848], [-0.131, 4.96, 10.176], [0.74, 2.84, 10.254], [3.433, 5.369, 10.422], [-11.363, 13.505, 10.554], [-7.737, 13.13, 11.038], [-5.272, 13.619, 11.722], [-3.414, 11.398, 12.492], [-2.81, 4.365, 12.601], [2.204, 2.505, 12.64], [-3.966, 7.136, 12.952], [-5.968, 9.45, 13.004], [-9.959, 11.969, 12.986], [-8.278, 15.483, 13.01], [-0.389, 6.182, 13.254], [-0.391, 1.183, 13.369], [-1.85, 9.189, 13.831], [-7.0, 12.16, 13.686], [-4.538, 12.612, 15.283], [-0.388, 3.572, 15.272], [1.822, 5.773, 15.286], [-3.302, 4.27, 15.677], [-4.318, 9.588, 15.671], [2.502, 2.792, 15.738], [-5.563, 6.499, 15.784], [-1.927, 7.296, 15.783], [-12.416, 13.098, 15.837], [-9.994, 11.012, 15.811], [-8.487, 14.001, 15.835], [-0.113, 5.484, 17.642], [-6.759, 12.195, 17.663], [-0.705, 1.611, 17.651], [-7.31, 8.261, 17.759], [-10.492, 13.614, 18.286], [-3.734, 6.878, 18.352], [-8.219, 15.803, 18.428], [-1.542, 9.142, 18.324], [-2.857, 3.748, 18.785], [-9.503, 10.465, 18.778], [2.007, 3.343, 18.801], [-4.649, 10.02, 18.735], [-12.901, 13.806, 20.474], [-6.139, 7.056, 20.502], [-1.302, 6.697, 20.472], [-8.055, 13.366, 20.449], [1.839, 5.773, 20.945], [-4.863, 12.457, 20.788], [-0.422, 3.558, 20.908], [-7.104, 10.234, 20.87], [-10.173, 15.522, 21.603], [-3.418, 8.771, 21.607], [-4.022, 4.968, 21.63], [-10.782, 11.64, 21.584]]}}], "notes_on_the_results": {"notes": ["in cells 1 and 2 the two interfaces together are rich in the semiconductor's anions, as the search could choose among a face's endings and add atoms; a real contact with fewer to draw on could have another barrier", "in all of its cells the two crystals have mixed, so the interface isn't abrupt: the barrier there is that of the mixed layer found, and not of the contact's own crystal and face, and the interface energy includes the heat of that reaction, as far as this thin cell and short search let it go", "the search could add or remove atoms at the chemical potentials given, as if from a reservoir, and the interface energy includes what that gained; had the two crystals been their only source, with pure elements left over or the alloy's proportions shifted, the same cells would give 0.18 J/m², or less if those elements reacted in turn", "along (001) this ordered alloy is a stack of pure planes, and the search tried only three of each face's four endings, so which parent compound's layer meets the contact, and a surplus of up to a plane, may come from that limit or from only a slight preference"]}, "run_times": ["structure search with the learned potential PET-MAD, 2 runs (155 to 180 atoms): 504 to 579 s each on 16 vCPUs (Intel Xeon).", "r²SCAN relaxation in our DFT code, 2 runs (155 to 180 atoms): 201 to 224 s each on 60 vCPUs (AMD EPYC).", "r²SCAN single point in our DFT code (180 atoms): 591 s on 60 vCPUs (AMD EPYC).", "r²SCAN single point in our DFT code (155 atoms): 167 s on 60 vCPUs (AMD EPYC)."]}